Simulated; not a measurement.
{"formula": "LaYRuPd", "space_group": "F-43m", "property": "Bader charges", "method": {"name": "r²SCAN, with Bader's analysis of the density", "program": "our DFT code", "known_error": "In our tests on over 100 crystals, our DFT code's and VASP's mean charges of an element differed by 0.01 e in the median, and by about 0.3 e at most, in perchlorates, where our DFT code's match a calculation with all the electrons."}, "notes": ["A Bader charge is not an oxidation state: in a salt it's usually smaller, and in an alloy it also counts how the atoms share the space.", "Our own script averages the atoms' charges, and gives any maximum of the density on a bond between two like atoms of a non-metal or metalloid to those atoms.", "Electrons between the atoms, as in an electride, count as an atom's unless the density has a maximum there."], "structure": {"cell": {"a": 7.052}, "sites": [["La", "4a", 0, 0, 0], ["Y", "4b", 0.5, 0.5, 0.5], ["Ru", "4c", 0.25, 0.25, 0.25], ["Pd", "4d", 0.75, 0.75, 0.75]], "relaxed_in": "r²SCAN", "starting_structure": "a calculated one from the Alexandria database"}, "values": {"mean_charges_e": {"La": 1.27, "Y": 1.58, "Ru": -1.59, "Pd": -1.26}, "mean_basin_volumes_Å3": {"La": 20.7, "Y": 15.5, "Ru": 27.1, "Pd": 24.4}}, "ground_state": {"method": "r²SCAN", "program": "our DFT code", "energy_above_hull_meV_per_atom": 115, "magnetic_order": "none"}, "run_times": {"this_property": ["Our DFT code, r²SCAN single point with Bader charges (4 atoms, 13×13×13 k-mesh): 14 s on 4 vCPUs (Intel Xeon)."]}}